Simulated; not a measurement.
{"formula": "Mg4Ta2O9", "space_group": "P-3c1", "property": "relaxed structure and ground state", "method": {"name": "PBE0", "program": "dft", "in_general": "The crystal is relaxed with density functional theory in a plane-wave PAW code, using PBE0, a hybrid functional with a quarter of exact exchange, with spin. DFT starts from a learned potential's guess (PET-MAD or PET-OMat) where that lies near the starting structure, and from the starting structure too where the guess goes far. A few collinear magnetic orders are tried wherever a moment survives, and the relaxation keeps the starting symmetry unless such an order lowers it. All this is at 0 K, for perfectly ordered crystals, without zero-point energy, spin–orbit coupling, a Hubbard U or long-range dispersion forces. Here r²SCAN relaxes each crystal first and searches its magnetic orders. PBE0 then relaxes it again on a coarser k-mesh, and its energy is corrected to the usual mesh by the change that r²SCAN shows between the two. In HSE06, where we tested it, that leaves an error of about 2 meV per atom in an insulator, and up to 20 in a metal. Where both functionals give a crystal no moments and a gap of over 0.15 eV, and r²SCAN shows that the coarser mesh displaces its structure, that is corrected in the same way."}, "structure": {"cell": {"a": 5.156, "c": 14.028}, "sites": [["Mg", "4d", "1/3", "2/3", 0.0162], ["Mg", "4d", "1/3", "2/3", 0.3091], ["Ta", "4c", 0, 0, 0.1427], ["O", "6f", 0.2874, 0, 0.25], ["O", "12g", 0.0287, 0.3459, 0.9151]], "relaxed_in": "PBE0", "starting_structure": "a measured one from the Crystallography Open Database", "before_relaxation": {"space_group": "P-3c1", "cell": {"a": 5.165, "c": 14.046}, "sites": [["Mg", "4d", "1/3", "2/3", 0.0164], ["Mg", "4d", "1/3", "2/3", 0.3085], ["Ta", "4c", 0, 0, 0.1426], ["O", "6f", 0.29, 0, 0.25], ["O", "12g", 0.033, 0.351, 0.914]]}}, "values": {"volume_Å3_per_atom": 10.76, "density_g_per_cm3": 6.2, "formation_energy_eV_per_atom": -2.95, "band_gap_eV": 6.79, "least_direct_gap_eV": 6.79, "magnetic_order": "none"}, "measured": ["Measured at an unlisted temperature: a = 5.165 Å and c = 14.046 Å (Halle and Müller-Buschbaum, Zeitschrift für anorganische und allgemeine Chemie, 1988; COD 2002422). The relaxed volume is 0.5% smaller. In the measured cell, the relaxed fractional coordinates put every atom within 0.03 Å of its measured place."], "notes_on_the_results": {"notes": ["Relaxed Mg₄Ta₂O₉: space group P-3c1, 30 atoms in the primitive cell, 10.76 Å³ per atom, 6.20 g/cm³", "Neighbours: Mg1 has 6 O (3 at 2.07 and 3 at 2.15 Å) [MgO₆ octahedron, angles 81 to 100°]. Mg2 has 6 O (3 at 2.03 and 3 at 2.19 Å) [MgO₆ octahedron, angles 79 to 104°]. Ta has 6 O (3 at 1.90 and 3 at 2.11 Å) [TaO₆ octahedron, uneven bonds, angles 75 to 103°]. O1 has 2 Mg at 2.03 Å and 2 Ta at 2.11 Å. O2 has 1 Ta at 1.90 Å and 3 Mg (1 at 2.07, 1 at 2.15 and 1 at 2.19 Å). The shortest Mg–Mg distance is 2.91 Å, Ta–Ta 3.01 Å and Mg–Ta 3.05 Å.", "Formation energy: −2.950 eV per atom, from hcp Mg (space group P6_3/mmc), bcc Ta (space group Im-3m) and O₂ molecules.", "Magnetism: no moments.", "r²SCAN had relaxed the crystal to 10.76 Å³ per atom.", "Band gap (PBE0): 6.79 eV, direct, at Γ. On this structure r²SCAN's gap is 4.90 eV, and direct."]}, "run_times": {"this_calculation": ["r²SCAN single point, 2 runs (30 atoms): 3 s (9 k-points) and 45 s (36 k-points, spin-polarised) on 4 vCPUs.", "r²SCAN single point, 2 runs (30 atoms, 144 k-points): 7 to 10 s each on 16 vCPUs (AMD EPYC).", "r²SCAN relaxation (30 atoms, 36 k-points, 5 steps): 24 s on 16 vCPUs (AMD EPYC).", "PBE0 relaxation (30 atoms, 9 k-points, 5 steps): 79 s on 16 vCPUs (AMD EPYC).", "r²SCAN single point with band energies (30 atoms, 36 k-points, bands at 49 k-points): 8 s on 16 vCPUs (AMD EPYC).", "r²SCAN single point with band energies (30 atoms, 36 k-points, bands at 16 k-points): 10 s on 4 vCPUs (AMD EPYC).", "PBE0 single point (30 atoms, 36 k-points): 33 s on 16 vCPUs (AMD EPYC).", "Together these used 47 vCPU-minutes."]}}